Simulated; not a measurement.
{"formula": "Sr2MgPt3Al4", "space_group": "P-4m2", "property": "optical response and colour of a metal", "method": {"name": "r²SCAN", "program": "dft", "known_error": "In our tests on 21 metals, its reflectance near 633 nm missed the measured one by 4 percentage points in the median, but by 19 to 28 in copper, TiN and AuAl₂, and in an earlier test by 38 in VN."}, "notes": ["The spectrum is that of independent particles, without local fields or spin–orbit coupling. The free electrons' damping isn't calculated, but taken as 0.1 eV. The transitions between bands are smeared by 0.1 eV, and their lifetimes, which would smooth peaks and dips, are left out.", "A reflectance is a flat surface's at normal incidence, and the colour is that of its mirror reflection in daylight. They and ε are means over polarisations. The film is free-standing and has that mean ε, and the sunlight is AM1.5G. The sphere is far smaller than the wavelength, and a value for a range is a mean over photon energy.", "The lowest plasmon is taken as the first energy at which ε₁ rises through zero with an ε₂ under 2, or under 5 if that zero is sharp. The strongest peak of energy loss can lie far higher. Over 8 eV ε₁ often grazes zero, so the plasmon can be many eV wide, and another zero could have counted. Its energy hasn't been tested against measurement."], "values": {"unscreened_plasma_energy_of_free_electrons_eV": 4.65, "least_unscreened_plasma_energy_over_polarisations_eV": 3.09, "polarisation_of_plasmon_and_onset": "across c", "lowest_plasmon_eV": 13.84, "interband_onset_eV": null, "reflectance_percent": {"450 nm": 57, "550 nm": 66, "633 nm": 70, "650 nm": 71}, "permittivity_at_633_nm": {"ε1": -13, "ε2": 13}, "interband_ε2": {"0.5 eV": 67, "0.75 eV": 40, "1 eV": 37, "1.25 eV": 29, "1.5 eV": 18, "2 eV": 12, "3 eV": 4.9, "5 eV": 6.4}, "plasmonic_quality_−ε1/ε2_at_633_nm": 1.0, "colour_CIELAB": {"L*": 85, "a*": 0, "b*": 9, "C*": 9}, "sunlight_absorbed_by_an_opaque_piece_percent": 31, "daylight_through_a_10_nm_film_percent": 37, "width_of_hyperbolic_range_eV": 0.0, "absorption_of_a_small_sphere_in_water_um2_per_um3": {"400 to 700 nm": 33, "700 to 1350 nm": 4.7}, "mean_interband_ε2_from_800_to_2500_nm": 35}, "structure": {"cell": {"a": 4.313, "c": 11.017}, "sites": [["Sr", "2g", 0, 0.5, 0.258], ["Mg", "1a", 0, 0, 0], ["Pt", "1b", 0.5, 0.5, 0], ["Pt", "2g", 0, 0.5, 0.624], ["Al", "1c", 0.5, 0.5, 0.5], ["Al", "1d", 0, 0, 0.5], ["Al", "2g", 0, 0.5, 0.8572]], "relaxed_in": "r²SCAN", "starting_structure": "a calculated one from the Alexandria database"}, "ground_state": {"method": "r²SCAN", "program": "dft", "energy_above_hull_meV_per_atom": 88, "magnetic_order": "none"}, "notes_on_the_results": {"notes": ["The free electrons' plasma energy is 4.65 eV (5.3 across c and 3.1 along c). The plasmon is given for light polarised across c, where the crystal conducts best. That polarisation's ε₁ first rises through zero at 4.62 eV, but with an ε₂ of 5.3 that is too damped to count as a plasmon. The lowest zero that is sharp, or has little loss, is the plasmon at 13.84 eV. By axis, the lowest plasmons are: none under 8 eV (a zero at 4.62 eV is too damped) across c and 3.16 eV (a zero at 0.16 eV is too damped) along c.", "Up to 8 eV, the mean ε₂ of the transitions between bands has a local peak of 7.0 at 3.6 eV. For light polarised across c, the ε₂ of the transitions between bands is already over 1 at 0.3 eV, the lowest energy that is looked at, so no onset is given. A clear window, in which it stays under 1 just above the plasmon, is looked for only where the plasmon lies under 5 eV.", "At 633 nm, depending on the polarisation, it reflects 68% across c and 75% along c, a contrast of 6 points by the unrounded values.", "Between 0.5 and 5 eV, a small sphere of it in water absorbs with its most prominent peak at 2.96 eV, where its cross-section for each volume is 65 μm² per μm³ and ε is −2.9 + 3.4i. The sphere's plasmon needs ε₁ near −3.5 and a small ε₂.", "From 7.27 eV to 8 eV, the highest that is looked at, ε₁ is negative for one polarisation and positive for another, and that is the widest of several such stretches. But to count as hyperbolic it has to be larger in size than ε₂ in both, and no such range is 0.05 eV wide. Within that stretch it comes nearest at 7.60 eV, where ε is 0.36 + 3.3i across c and −0.87 + 3.0i along c."]}, "run_times": {"this_property": ["r²SCAN single point with independent-particle optics (10 atoms, 294 k-points, 147-point k-mesh for the optics, 137 bands, k·p interpolation between the k-points): 66 s on 4 vCPUs (Intel Xeon)."]}}